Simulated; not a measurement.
{"property": "XPS core-level shifts at a defect", "host": "bulk 2H-WSe₂", "formula": "WSe2", "space_group": "P6_3/mmc", "defect": "Nb on a site of W next to a vacancy of Se", "symbol": "Nb_W–v_Se(-1)", "charge": -1, "series": ["Core-level shifts of Nb in bulk 2H-WSe₂", "Core-level shifts of the host's atoms around a guest on a site of W next to a vacancy of Se in bulk 2H-WSe₂"], "method": "Every value is calculated by DFT, and not measured, in the plane-wave PAW program VASP 6.6.1. The cell has 120 sites, on the measured lattice (Schutte et al., Journal of Solid State Chemistry, 1987, doi:10.1016/0022-4596(87)90057-0), with one mean-value k-point, a cutoff of 320 eV and the PAW files Nb_sv, Se_GW and W_sv. The start is the lowest state of this charge in an earlier search of many sites, shapes and spins, in r²SCAN and HSE06. Its relaxation is in the meta-GGA r²SCAN, as a closed shell. That state's bonds, charges and core levels are used to choose at most three atoms, within 5.5 Å of the defect. On that structure, r²SCAN, the screened hybrid HSE06 and the GGA PBEsol give each one's binding energy as the difference of two total energies (ΔSCF), without and with a whole core hole. Its electron leaves the cell, the valence electrons relax, and the atoms and the other core electrons are held. The hole has no spin, and there is no spin–orbit coupling. Such an energy holds a constant of the PAW file, so only its shift is given, from a reference in the same supercell. Our own code aligns each cell with the perfect one by its far atoms' core levels, and takes out the potential of a charged defect's images, as Kumagai and Oba's point charges (Phys. Rev. B 89, 195205) in the crystal's calculated static permittivity. Bader charges are from critic2, with the smooth valence density summed in the whole density's basins, so they can differ from all-electron ones. The warm-ups start from neutral atoms' density, which in a charged cell draws a harmless warning from VASP's mixer (BRMIX).", "definitions": "A positive shift is to a higher binding energy. It's that between two peaks of one sample, with one Fermi level, in the limit of few defects. A defect that moves the Fermi level also moves all the peaks together, which isn't counted. A charged defect's own potential is counted, with no screening by free carriers or by a nearby defect of the other sign. The initial-state part is from the Kohn–Sham core level in the ground state, and the screening part is the rest, which is negative where the electrons screen the hole better than at the reference. The final state is the one that an SCF with a closed shell reached, and there are no satellites, widths or intensities. Few atoms lie beside a dilute defect, so a shift doesn't show that its peak could be seen. A small v is a vacancy.", "lab_check": "This method missed its lab check, whose mark was a mean miss of 25%. On 36 shifts of a host's atom with one or two known bonds changed, r²SCAN's mean miss was 0.63 eV, or 56% of the measured shifts' mean size (59% in HSE06 and 52% in PBEsol). Of the 34 that were measured at 0.3 eV or more, it gave 33 the right sign and 1 almost no shift, but it gave the smaller shift of Si–H in silicon the wrong sign. All are lines of O, C, Si, Ge or As, so no metal's line was checked, and none was measured at a lone defect in a bulk crystal. They are of the same bond at a surface, at an interface or in a film, where its strain, screening and charge differ. Our shift was too large in 13 of the 14 where our defect was charged (mostly O–H), and too small in 15 of the 22 where it was neutral. On 6 shifts between two forms of a guest, mostly in heavily doped or implanted samples, r²SCAN's mean miss was 2.55 eV (89%), with every sign right. Most of that miss is from two shifts in SiO₂ between forms of opposite charge, which it made about 2.5 times too large.", "known_error": "In our tests in r²SCAN, a cell about twice as large moved 35 shifts at 16 charged defects by a mean 0.02 eV (1.5% of their mean size) and at most 0.08, and 12 shifts at 6 neutral ones by a mean 0.04 eV (6%) and at most 0.15, at a deep defect in silicon. A cutoff of 600 eV with harder PAW files for the light elements moved 20 shifts by a mean 0.01 eV (0.7%). Like atoms' core levels in the perfect cells differ by up to 0.04 eV, and mostly by under 0.01, so a shift of under 0.1 eV means little. Searching 61 defects again, with three times the random moves, found a lower state at 7 of their 183 stable charges (4%).", "lines": [{"line": "Nb 3d", "atom": "Nb1", "which": "the defect's own Nb", "neighbours_in_r²SCAN": "5 Se at 2.54 to 2.57 Å and 4 W at 3.11 to 3.27 Å", "Bader_charge_in_r²SCAN_e": 1.32, "against": "the line of Nb_W(-1) in the same crystal", "shift_eV": {"r²SCAN": 0.09, "HSE06": 0.1, "PBEsol": 0.08}, "agreement_between_methods": "The three methods agree that it's within 0.1 eV of zero. They span 0.02 eV.", "parts_in_r²SCAN_eV": {"initial_state": 0.13, "screening": -0.04}, "alignment_and_images_included_in_r²SCAN_eV": -0.08, "reference_sites_in_r²SCAN": [{"neighbours": "6 Se at 2.56 Å and 6 W at 3.29 to 3.30 Å", "Bader_charge_e": 1.42}]}, {"line": "Se 3d", "atom": "Se4", "which": "the Se whose bonds the defect changes most, or one of several such, which is on or near a site of its own, 2.5 Å from the nearest part of the defect", "neighbours_in_r²SCAN": "2 W at 2.50 Å and 1 Nb at 2.54 Å", "Bader_charge_in_r²SCAN_e": -0.61, "against": "the line of Se in the perfect crystal", "shift_eV": {"r²SCAN": -0.73, "HSE06": -0.73, "PBEsol": -0.69}, "agreement_between_methods": "The three methods agree on the sign. They span 0.04 eV, or 6% of their mean size.", "parts_in_r²SCAN_eV": {"initial_state": -0.73, "screening": 0.0}, "alignment_and_images_included_in_r²SCAN_eV": -0.31, "reference_sites_in_r²SCAN": [{"neighbours": "3 W at 2.52 Å", "Bader_charge_e": -0.54}]}, {"line": "W 4f", "atom": "W2", "which": "the W whose bonds the defect changes most, or one of several such, which is on or near a site of its own, 2.5 Å from the nearest part of the defect", "neighbours_in_r²SCAN": "5 Se at 2.50 to 2.54 Å and 1 Nb at 3.11 Å", "Bader_charge_in_r²SCAN_e": 0.84, "against": "the line of W in the perfect crystal", "shift_eV": {"r²SCAN": -0.53, "HSE06": -0.53, "PBEsol": -0.5}, "agreement_between_methods": "The three methods agree on the sign. They span 0.03 eV, or 6% of their mean size.", "parts_in_r²SCAN_eV": {"initial_state": -0.47, "screening": -0.06}, "alignment_and_images_included_in_r²SCAN_eV": -0.31, "reference_sites_in_r²SCAN": [{"neighbours": "6 Se at 2.52 Å", "Bader_charge_e": 1.08}]}], "structure_in_r²SCAN": {"shape": "One Nb lies on a 6-fold site of W, with 5 Se at 2.54 to 2.57 Å and 4 W at 3.11 to 3.27 Å. A 3-fold site of Se is empty, 2.46 Å from the Nb.", "largest_force_eV_per_Å": 0.02, "triplet_above_the_closed_shell_at_this_structure_and_k_point_eV": 1.2, "nearest_and_most_shifted_atoms": {"columns": "atom, x, y and z (Å from the defect's middle), Bader charge (e), and initial-state shift (eV; Nb 3d, Se 3d and W 4f) from its own site in the perfect crystal, or for one of the defect's own atoms from its reference", "rows": ["Nb1 -0.768 -0.445 0.851 +1.32 +0.13", "W2 0.805 2.233 0.881 +0.84 -0.47", "W3 2.338 -0.421 0.882 +0.85 -0.47", "Se4 0.795 0.458 2.637 -0.61 -0.73", "Se5 -2.513 0.440 2.498 -0.60 -0.55", "Se6 -0.873 -2.397 2.500 -0.60 -0.55", "Se7 -0.831 -2.360 -0.859 -0.64 -0.61", "Se8 -2.458 0.458 -0.861 -0.64 -0.61", "Se9 -0.803 3.196 -0.828 -0.58 -0.36", "Se10 2.367 -2.295 -0.827 -0.58 -0.36", "Se11 2.375 3.202 -0.839 -0.57 -0.33", "Se12 3.963 0.454 -0.838 -0.57 -0.33", "W13 -2.488 2.333 0.821 +1.05 -0.39", "W14 0.778 -3.323 0.822 +1.05 -0.39", "W15 -4.142 -0.503 0.797 +1.06 -0.42", "W16 -2.505 -3.338 0.800 +1.06 -0.42"]}, "references": {"Nb_W(-1)": "One Nb lies on a 6-fold site of W, with 6 Se at 2.56 Å and 6 W at 3.29 to 3.30 Å."}, "primitive_cell_Å": ["3.2820 0.0000 0.0000", "-1.6410 2.8423 0.0000", "0.0000 0.0000 12.9600"], "supercell_matrix": [[0, -4, 0], [1, 0, 1], [-5, -3, 0]], "nearest_image_Å": 13.1}, "run_times": ["r²SCAN relaxation in VASP, with core levels and a triplet's single point, 2 runs (119 to 120 atoms): 618 to 1,264 s each on 16 vCPUs (AMD EPYC, Intel Xeon).", "r²SCAN relaxation of the perfect cell in VASP, with core levels (120 atoms): 341 s on 16 vCPUs (AMD EPYC).", "r²SCAN single point in VASP, and its Bader charges in critic2, 3 runs (119 to 120 atoms): 165 to 248 s each on 16 vCPUs (Intel Xeon).", "r²SCAN single points without a core hole and with each, in VASP, from a semilocal warm-up, 4 runs (119 to 120 atoms): 311 to 879 s each on 16 vCPUs (AMD EPYC).", "HSE06 single point without a core hole, in VASP, from a semilocal warm-up, 3 runs (119 to 120 atoms): 984 to 1,186 s each on 16 vCPUs (AMD EPYC, Intel Xeon).", "HSE06 single point with a core hole, in VASP, from a semilocal warm-up, 6 runs (119 to 120 atoms): 1,020 to 1,481 s each on 16 vCPUs (AMD EPYC).", "PBEsol single points without a core hole and with each, in VASP, from a semilocal warm-up, 4 runs (119 to 120 atoms): 219 to 608 s each on 16 vCPUs (AMD EPYC, Intel Xeon).", "PBEsol single point without a core hole, in VASP, from a semilocal warm-up (120 atoms): 109 s on 16 vCPUs (AMD EPYC)."]}